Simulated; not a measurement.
{"series": "Protons in whole cells of amorphous In–Ga–Zn oxides in which Zn is 1/2 of the cations", "what_changes": "how much of the rest is Ga, in place of In, and the rate of cooling where the members' names differ in it", "about": "These values are gathered from the members' own records, and the series may have further members that aren't given here. A pair of members is compared in the methods that have both. The methods disagree on it if two put it in opposite orders, each by more than any stated margin, and it's otherwise too close to tell if one is within that margin. Signs are counted likewise. A percentage is null where the mean size is within the margin. Agreement between methods doesn't show that they're right.", "quantities": [{"quantity": "the mean over cells of the level (+1/−1) between a cell's lowest forms, with H⁻ alone at −1, from the conduction edge, in eV", "methods_and_checks": ["Plane-wave PAW DFT, in periodic amorphous cells of about 72 metal atoms that a learned potential quenched and r²SCAN relaxed. r²SCAN found the structures, and the hybrids are single points there. DD-PBE0 has 1/ε∞ of exact exchange, and HISS is a double range-separated hybrid. \"HSE06, relaxed\" is no single point, but has each structure converged again in HSE06. The hybrids ran only at each cell's weightiest sites and saddles, of which there are mostly 10 to 25. The film wasn't annealed about the proton. At −1, H may be H⁻ on metal, or a hydroxyl beside two electrons that metals trap, which in In–Ga–Zn oxides is usually the lower. The methods share their cells, so they can agree on a difference that is only the cells' scatter, and the margin is only about one standard error of a difference. A formation energy has the Fermi level at the same method's conduction edge, with the atoms at rest, counts O from ½O₂ and H from ½H₂, and has Kumagai and Oba's correction for a charge's images, as the mean over the cell's converged structures at that charge. The level is the Fermi level at which the lowest forms that were found at the two charges tie, wherever they lie in the cell. It's counted from that edge, so one in the gap is negative. We found no measured thermodynamic level or formation energy of this defect in an amorphous film, so those and their trends with composition are unchecked. r²SCAN and HSE06 make H a shallow donor in crystalline ZnO, In₂O₃ and β-Ga₂O₃, as H or muonium is observed to be, while DD-PBE0 and HISS put its (+1/−1) level 0.3 eV under β-Ga₂O₃'s conduction edge. In dense amorphous InGaZnO₄ each method makes the lowest H⁺ stabler than the lowest H⁻ up to the conduction edge, in all eight cells, and in HSE06 no neutral atom was stable at any of 58 sites, as measured carriers and muons imply. A hydroxyl beside two trapped electrons, which was searched after that check, is stabler than the cell's lowest H⁺ at the edge in one of them in DD-PBE0 and HISS, and in none in r²SCAN or HSE06. With no bar set, H⁻'s filled level there (at the 50 or so sites where it stood out from the valence band) was on average 27% shallower in HSE06 than a measured state that grows with H but may be OH's, and 3 to 6% deeper in HISS and DD-PBE0. Five of hydrogen's harmonic wavenumbers in crystalline ZnO and In₂O₃ were 5.3% from measured ones in r²SCAN (root mean square, with the stretches' anharmonicity taken out), which just misses our bar of 5%. HSE06's gap of amorphous InGaZnO₄ is 21% under measured ones, and DD-PBE0's and HISS's are 8 to 9% over."], "members": [{"member": "In:Ga:Zn = 1:0:1, cooled at 10 K/ps", "note": "7 cells have it, and the standard error is about 0.05.", "r²SCAN": 1.24, "HSE06": 1.13, "DD-PBE0": 0.83, "HISS": 0.79, "HSE06, relaxed": 1.08}, {"member": "In:Ga:Zn = 5:1:6, cooled at 10 K/ps", "note": "7 cells have it, and the standard error is about 0.05.", "r²SCAN": 1.12, "HSE06": 0.99, "DD-PBE0": 0.66, "HISS": 0.66, "HSE06, relaxed": 0.95}, {"member": "In:Ga:Zn = 2:1:3, cooled at 10 K/ps", "note": "7 cells have it, and the standard error is about 0.05.", "r²SCAN": 1.11, "HSE06": 0.99, "DD-PBE0": 0.65, "HISS": 0.66, "HSE06, relaxed": 0.96}, {"member": "In:Ga:Zn = 1:1:2, cooled at 30 K/ps", "note": "8 cells have it, and the standard error is about 0.05. In one of those cells a low site came from another search, which did anneal the film.", "r²SCAN": 0.99, "HSE06": 0.82, "DD-PBE0": 0.4, "HISS": 0.46, "HSE06, relaxed": 0.79}, {"member": "In:Ga:Zn = 0:1:1, cooled at 10 K/ps", "note": "8 cells have it, and the standard error is about 0.06.", "r²SCAN": 0.45, "HSE06": 0.22, "DD-PBE0": -0.3, "HISS": -0.14, "HSE06, relaxed": 0.2}], "agreement": {"margin": 0.08, "all methods": {"on_each_member's_sign": {"agree": 4, "disagree": 1}, "on_each_pair's_order": {"agree": 9, "disagree": 0, "too_close_to_tell": 1}}, "HSE06 against r²SCAN": {"on_each_member's_sign": {"agree": 5, "disagree": 0}, "on_each_pair's_order": {"agree": 9, "disagree": 0, "too_close_to_tell": 1}, "mean_difference": -0.152, "mean_absolute_difference_as_percent_of_the_mean_size": 15.5, "mean_absolute_difference_in_changes_between_members_as_percent_of_their_mean_size": 17.0}, "DD-PBE0 against r²SCAN": {"on_each_member's_sign": {"agree": 4, "disagree": 1}, "on_each_pair's_order": {"agree": 9, "disagree": 0, "too_close_to_tell": 1}, "mean_difference": -0.534, "mean_absolute_difference_as_percent_of_the_mean_size": 54.4, "mean_absolute_difference_in_changes_between_members_as_percent_of_their_mean_size": 47.4}, "HISS against r²SCAN": {"on_each_member's_sign": {"agree": 4, "disagree": 1}, "on_each_pair's_order": {"agree": 9, "disagree": 0, "too_close_to_tell": 1}, "mean_difference": -0.496, "mean_absolute_difference_as_percent_of_the_mean_size": 50.5, "mean_absolute_difference_in_changes_between_members_as_percent_of_their_mean_size": 21.1}, "HSE06, relaxed against r²SCAN": {"on_each_member's_sign": {"agree": 5, "disagree": 0}, "on_each_pair's_order": {"agree": 9, "disagree": 0, "too_close_to_tell": 1}, "mean_difference": -0.186, "mean_absolute_difference_as_percent_of_the_mean_size": 18.9, "mean_absolute_difference_in_changes_between_members_as_percent_of_their_mean_size": 14.0}}}, {"quantity": "the mean over cells of the level (+1/−1) between a cell's lowest forms, with the lower of H⁻ and a hydroxyl beside two trapped electrons, from the conduction edge, in eV", "methods_and_checks": ["Plane-wave PAW DFT, in periodic amorphous cells of about 72 metal atoms that a learned potential quenched and r²SCAN relaxed. r²SCAN found the structures, and the hybrids are single points there. DD-PBE0 has 1/ε∞ of exact exchange, and HISS is a double range-separated hybrid. \"HSE06, relaxed\" is no single point, but has each structure converged again in HSE06. The hybrids ran only at each cell's weightiest sites and saddles, of which there are mostly 10 to 25. The film wasn't annealed about the proton. At −1, H may be H⁻ on metal, or a hydroxyl beside two electrons that metals trap, which in In–Ga–Zn oxides is usually the lower. The methods share their cells, so they can agree on a difference that is only the cells' scatter, and the margin is only about one standard error of a difference. A formation energy has the Fermi level at the same method's conduction edge, with the atoms at rest, counts O from ½O₂ and H from ½H₂, and has Kumagai and Oba's correction for a charge's images, as the mean over the cell's converged structures at that charge. The level is the Fermi level at which the lowest forms that were found at the two charges tie, wherever they lie in the cell. It's counted from that edge, so one in the gap is negative. At −1, H was also searched throughout the cell as a hydroxyl beside two electrons that metals trap, mostly by drawing two metals together as the O between them made way. That search was at (¼, ¼, ¼), and passed over any form whose undoing left the glass itself lower. Each such form has its own correction for images. It had no hops, so how fast it arises is unknown. We found no measured thermodynamic level or formation energy of this defect in an amorphous film, so those and their trends with composition are unchecked. r²SCAN and HSE06 make H a shallow donor in crystalline ZnO, In₂O₃ and β-Ga₂O₃, as H or muonium is observed to be, while DD-PBE0 and HISS put its (+1/−1) level 0.3 eV under β-Ga₂O₃'s conduction edge. In dense amorphous InGaZnO₄ each method makes the lowest H⁺ stabler than the lowest H⁻ up to the conduction edge, in all eight cells, and in HSE06 no neutral atom was stable at any of 58 sites, as measured carriers and muons imply. A hydroxyl beside two trapped electrons, which was searched after that check, is stabler than the cell's lowest H⁺ at the edge in one of them in DD-PBE0 and HISS, and in none in r²SCAN or HSE06. With no bar set, H⁻'s filled level there (at the 50 or so sites where it stood out from the valence band) was on average 27% shallower in HSE06 than a measured state that grows with H but may be OH's, and 3 to 6% deeper in HISS and DD-PBE0. Five of hydrogen's harmonic wavenumbers in crystalline ZnO and In₂O₃ were 5.3% from measured ones in r²SCAN (root mean square, with the stretches' anharmonicity taken out), which just misses our bar of 5%. HSE06's gap of amorphous InGaZnO₄ is 21% under measured ones, and DD-PBE0's and HISS's are 8 to 9% over."], "members": [{"member": "In:Ga:Zn = 1:0:1, cooled at 10 K/ps", "note": "7 cells have it, and the standard error is about 0.09. In 6 of those cells it rests on a trap that is shallow in r²SCAN, and half or more of such forms ionised in a larger cell.", "r²SCAN": 0.93, "HSE06": 0.78, "DD-PBE0": 0.48, "HISS": 0.5, "HSE06, relaxed": 0.73}, {"member": "In:Ga:Zn = 5:1:6, cooled at 10 K/ps", "note": "7 cells have it, and the standard error is about 0.05. In 5 of those cells it rests on a trap that is shallow in r²SCAN, and half or more of such forms ionised in a larger cell.", "r²SCAN": 0.83, "HSE06": 0.68, "DD-PBE0": 0.36, "HISS": 0.42, "HSE06, relaxed": 0.64}, {"member": "In:Ga:Zn = 2:1:3, cooled at 10 K/ps", "note": "7 cells have it, and the standard error is about 0.10. In 3 of those cells it rests on a trap that is shallow in r²SCAN, and half or more of such forms ionised in a larger cell.", "r²SCAN": 0.89, "HSE06": 0.72, "DD-PBE0": 0.38, "HISS": 0.46, "HSE06, relaxed": 0.67}, {"member": "In:Ga:Zn = 1:1:2, cooled at 30 K/ps", "note": "8 cells have it, and the standard error is about 0.07. In 2 of those cells it rests on a trap that is shallow in r²SCAN, and half or more of such forms ionised in a larger cell. In one of those cells a low site came from another search, which did anneal the film.", "r²SCAN": 0.7, "HSE06": 0.51, "DD-PBE0": 0.11, "HISS": 0.25, "HSE06, relaxed": 0.48}, {"member": "In:Ga:Zn = 0:1:1, cooled at 10 K/ps", "note": "8 cells have it, and the standard error is about 0.06.", "r²SCAN": 0.4, "HSE06": 0.17, "DD-PBE0": -0.34, "HISS": -0.15, "HSE06, relaxed": 0.15}], "agreement": {"margin": 0.14, "all methods": {"on_each_member's_sign": {"agree": 3, "disagree": 1, "too_close_to_tell": 1}, "on_each_pair's_order": {"agree": 6, "disagree": 0, "too_close_to_tell": 4}}, "HSE06 against r²SCAN": {"on_each_member's_sign": {"agree": 5, "disagree": 0}, "on_each_pair's_order": {"agree": 6, "disagree": 0, "too_close_to_tell": 4}, "mean_difference": -0.178, "mean_absolute_difference_as_percent_of_the_mean_size": 23.7, "mean_absolute_difference_in_changes_between_members_as_percent_of_their_mean_size": 16.0}, "DD-PBE0 against r²SCAN": {"on_each_member's_sign": {"agree": 3, "disagree": 1, "too_close_to_tell": 1}, "on_each_pair's_order": {"agree": 6, "disagree": 0, "too_close_to_tell": 4}, "mean_difference": -0.552, "mean_absolute_difference_as_percent_of_the_mean_size": 73.6, "mean_absolute_difference_in_changes_between_members_as_percent_of_their_mean_size": 56.0}, "HISS against r²SCAN": {"on_each_member's_sign": {"agree": 4, "disagree": 1}, "on_each_pair's_order": {"agree": 6, "disagree": 0, "too_close_to_tell": 4}, "mean_difference": -0.454, "mean_absolute_difference_as_percent_of_the_mean_size": 60.5, "mean_absolute_difference_in_changes_between_members_as_percent_of_their_mean_size": 24.0}, "HSE06, relaxed against r²SCAN": {"on_each_member's_sign": {"agree": 5, "disagree": 0}, "on_each_pair's_order": {"agree": 6, "disagree": 0, "too_close_to_tell": 4}, "mean_difference": -0.216, "mean_absolute_difference_as_percent_of_the_mean_size": 28.8, "mean_absolute_difference_in_changes_between_members_as_percent_of_their_mean_size": 11.2}}}, {"quantity": "the mean over cells of a cell's lowest formation energy at charge +1, with the Fermi level at the conduction edge, in eV", "methods_and_checks": ["Plane-wave PAW DFT, in periodic amorphous cells of about 72 metal atoms that a learned potential quenched and r²SCAN relaxed. r²SCAN found the structures, and the hybrids are single points there. DD-PBE0 has 1/ε∞ of exact exchange, and HISS is a double range-separated hybrid. \"HSE06, relaxed\" is no single point, but has each structure converged again in HSE06. The hybrids ran only at each cell's weightiest sites and saddles, of which there are mostly 10 to 25. The film wasn't annealed about the proton. At −1, H may be H⁻ on metal, or a hydroxyl beside two electrons that metals trap, which in In–Ga–Zn oxides is usually the lower. The methods share their cells, so they can agree on a difference that is only the cells' scatter, and the margin is only about one standard error of a difference. A formation energy has the Fermi level at the same method's conduction edge, with the atoms at rest, counts O from ½O₂ and H from ½H₂, and has Kumagai and Oba's correction for a charge's images, as the mean over the cell's converged structures at that charge. The level is the Fermi level at which the lowest forms that were found at the two charges tie, wherever they lie in the cell. It's counted from that edge, so one in the gap is negative. We found no measured thermodynamic level or formation energy of this defect in an amorphous film, so those and their trends with composition are unchecked. r²SCAN and HSE06 make H a shallow donor in crystalline ZnO, In₂O₃ and β-Ga₂O₃, as H or muonium is observed to be, while DD-PBE0 and HISS put its (+1/−1) level 0.3 eV under β-Ga₂O₃'s conduction edge. In dense amorphous InGaZnO₄ each method makes the lowest H⁺ stabler than the lowest H⁻ up to the conduction edge, in all eight cells, and in HSE06 no neutral atom was stable at any of 58 sites, as measured carriers and muons imply. A hydroxyl beside two trapped electrons, which was searched after that check, is stabler than the cell's lowest H⁺ at the edge in one of them in DD-PBE0 and HISS, and in none in r²SCAN or HSE06. With no bar set, H⁻'s filled level there (at the 50 or so sites where it stood out from the valence band) was on average 27% shallower in HSE06 than a measured state that grows with H but may be OH's, and 3 to 6% deeper in HISS and DD-PBE0. Five of hydrogen's harmonic wavenumbers in crystalline ZnO and In₂O₃ were 5.3% from measured ones in r²SCAN (root mean square, with the stretches' anharmonicity taken out), which just misses our bar of 5%. HSE06's gap of amorphous InGaZnO₄ is 21% under measured ones, and DD-PBE0's and HISS's are 8 to 9% over."], "members": [{"member": "In:Ga:Zn = 1:0:1, cooled at 10 K/ps", "note": "7 cells have it, and the standard error is about 0.06.", "r²SCAN": -1.51, "HSE06": -1.39, "DD-PBE0": -1.1, "HISS": -1.11, "HSE06, relaxed": -1.35}, {"member": "In:Ga:Zn = 5:1:6, cooled at 10 K/ps", "note": "7 cells have it, and the standard error is about 0.06.", "r²SCAN": -1.35, "HSE06": -1.19, "DD-PBE0": -0.87, "HISS": -0.91, "HSE06, relaxed": -1.15}, {"member": "In:Ga:Zn = 2:1:3, cooled at 10 K/ps", "note": "7 cells have it, and the standard error is about 0.06.", "r²SCAN": -1.41, "HSE06": -1.27, "DD-PBE0": -0.94, "HISS": -1.0, "HSE06, relaxed": -1.24}, {"member": "In:Ga:Zn = 1:1:2, cooled at 30 K/ps", "note": "8 cells have it, and the standard error is about 0.06. In one of those cells a low site came from another search, which did anneal the film.", "r²SCAN": -1.2, "HSE06": -1.03, "DD-PBE0": -0.63, "HISS": -0.73, "HSE06, relaxed": -1.0}, {"member": "In:Ga:Zn = 0:1:1, cooled at 10 K/ps", "note": "8 cells have it, and the standard error is about 0.03.", "r²SCAN": -0.65, "HSE06": -0.42, "DD-PBE0": 0.07, "HISS": -0.14, "HSE06, relaxed": -0.4}], "agreement": {"margin": 0.09, "all methods": {"on_each_member's_sign": {"agree": 4, "disagree": 0, "too_close_to_tell": 1}, "on_each_pair's_order": {"agree": 9, "disagree": 0, "too_close_to_tell": 1}}, "HSE06 against r²SCAN": {"on_each_member's_sign": {"agree": 5, "disagree": 0}, "on_each_pair's_order": {"agree": 9, "disagree": 0, "too_close_to_tell": 1}, "mean_difference": 0.164, "mean_absolute_difference_as_percent_of_the_mean_size": 13.4, "mean_absolute_difference_in_changes_between_members_as_percent_of_their_mean_size": 13.0}, "DD-PBE0 against r²SCAN": {"on_each_member's_sign": {"agree": 4, "disagree": 0, "too_close_to_tell": 1}, "on_each_pair's_order": {"agree": 9, "disagree": 0, "too_close_to_tell": 1}, "mean_difference": 0.53, "mean_absolute_difference_as_percent_of_the_mean_size": 43.3, "mean_absolute_difference_in_changes_between_members_as_percent_of_their_mean_size": 37.3}, "HISS against r²SCAN": {"on_each_member's_sign": {"agree": 5, "disagree": 0}, "on_each_pair's_order": {"agree": 9, "disagree": 0, "too_close_to_tell": 1}, "mean_difference": 0.446, "mean_absolute_difference_as_percent_of_the_mean_size": 36.4, "mean_absolute_difference_in_changes_between_members_as_percent_of_their_mean_size": 14.5}, "HSE06, relaxed against r²SCAN": {"on_each_member's_sign": {"agree": 5, "disagree": 0}, "on_each_pair's_order": {"agree": 9, "disagree": 0, "too_close_to_tell": 1}, "mean_difference": 0.196, "mean_absolute_difference_as_percent_of_the_mean_size": 16.0, "mean_absolute_difference_in_changes_between_members_as_percent_of_their_mean_size": 10.9}}}, {"quantity": "the mean over cells of a cell's lowest formation energy at charge −1 as H⁻, with the Fermi level at the conduction edge, in eV", "methods_and_checks": ["Plane-wave PAW DFT, in periodic amorphous cells of about 72 metal atoms that a learned potential quenched and r²SCAN relaxed. r²SCAN found the structures, and the hybrids are single points there. DD-PBE0 has 1/ε∞ of exact exchange, and HISS is a double range-separated hybrid. \"HSE06, relaxed\" is no single point, but has each structure converged again in HSE06. The hybrids ran only at each cell's weightiest sites and saddles, of which there are mostly 10 to 25. The film wasn't annealed about the proton. At −1, H may be H⁻ on metal, or a hydroxyl beside two electrons that metals trap, which in In–Ga–Zn oxides is usually the lower. The methods share their cells, so they can agree on a difference that is only the cells' scatter, and the margin is only about one standard error of a difference. A formation energy has the Fermi level at the same method's conduction edge, with the atoms at rest, counts O from ½O₂ and H from ½H₂, and has Kumagai and Oba's correction for a charge's images, as the mean over the cell's converged structures at that charge. The level is the Fermi level at which the lowest forms that were found at the two charges tie, wherever they lie in the cell. It's counted from that edge, so one in the gap is negative. We found no measured thermodynamic level or formation energy of this defect in an amorphous film, so those and their trends with composition are unchecked. r²SCAN and HSE06 make H a shallow donor in crystalline ZnO, In₂O₃ and β-Ga₂O₃, as H or muonium is observed to be, while DD-PBE0 and HISS put its (+1/−1) level 0.3 eV under β-Ga₂O₃'s conduction edge. In dense amorphous InGaZnO₄ each method makes the lowest H⁺ stabler than the lowest H⁻ up to the conduction edge, in all eight cells, and in HSE06 no neutral atom was stable at any of 58 sites, as measured carriers and muons imply. A hydroxyl beside two trapped electrons, which was searched after that check, is stabler than the cell's lowest H⁺ at the edge in one of them in DD-PBE0 and HISS, and in none in r²SCAN or HSE06. With no bar set, H⁻'s filled level there (at the 50 or so sites where it stood out from the valence band) was on average 27% shallower in HSE06 than a measured state that grows with H but may be OH's, and 3 to 6% deeper in HISS and DD-PBE0. Five of hydrogen's harmonic wavenumbers in crystalline ZnO and In₂O₃ were 5.3% from measured ones in r²SCAN (root mean square, with the stretches' anharmonicity taken out), which just misses our bar of 5%. HSE06's gap of amorphous InGaZnO₄ is 21% under measured ones, and DD-PBE0's and HISS's are 8 to 9% over."], "members": [{"member": "In:Ga:Zn = 1:0:1, cooled at 10 K/ps", "note": "7 cells have it, and the standard error is about 0.08.", "r²SCAN": 0.97, "HSE06": 0.86, "DD-PBE0": 0.56, "HISS": 0.46, "HSE06, relaxed": 0.81}, {"member": "In:Ga:Zn = 5:1:6, cooled at 10 K/ps", "note": "7 cells have it, and the standard error is about 0.08.", "r²SCAN": 0.89, "HSE06": 0.79, "DD-PBE0": 0.46, "HISS": 0.42, "HSE06, relaxed": 0.75}, {"member": "In:Ga:Zn = 2:1:3, cooled at 10 K/ps", "note": "7 cells have it, and the standard error is about 0.05.", "r²SCAN": 0.81, "HSE06": 0.71, "DD-PBE0": 0.35, "HISS": 0.33, "HSE06, relaxed": 0.67}, {"member": "In:Ga:Zn = 1:1:2, cooled at 30 K/ps", "note": "8 cells have it, and the standard error is about 0.07. In one of those cells a low site came from another search, which did anneal the film.", "r²SCAN": 0.79, "HSE06": 0.61, "DD-PBE0": 0.18, "HISS": 0.18, "HSE06, relaxed": 0.58}, {"member": "In:Ga:Zn = 0:1:1, cooled at 10 K/ps", "note": "8 cells have it, and the standard error is about 0.11.", "r²SCAN": 0.25, "HSE06": 0.02, "DD-PBE0": -0.54, "HISS": -0.43, "HSE06, relaxed": 0.0}], "agreement": {"margin": 0.15, "all methods": {"on_each_member's_sign": {"agree": 4, "disagree": 1}, "on_each_pair's_order": {"agree": 5, "disagree": 0, "too_close_to_tell": 5}}, "HSE06 against r²SCAN": {"on_each_member's_sign": {"agree": 4, "disagree": 0, "too_close_to_tell": 1}, "on_each_pair's_order": {"agree": 5, "disagree": 0, "too_close_to_tell": 5}, "mean_difference": -0.144, "mean_absolute_difference_as_percent_of_the_mean_size": 19.4, "mean_absolute_difference_in_changes_between_members_as_percent_of_their_mean_size": 22.1}, "DD-PBE0 against r²SCAN": {"on_each_member's_sign": {"agree": 4, "disagree": 1}, "on_each_pair's_order": {"agree": 6, "disagree": 0, "too_close_to_tell": 4}, "mean_difference": -0.54, "mean_absolute_difference_as_percent_of_the_mean_size": 72.8, "mean_absolute_difference_in_changes_between_members_as_percent_of_their_mean_size": 61.0}, "HISS against r²SCAN": {"on_each_member's_sign": {"agree": 4, "disagree": 1}, "on_each_pair's_order": {"agree": 5, "disagree": 0, "too_close_to_tell": 5}, "mean_difference": -0.55, "mean_absolute_difference_as_percent_of_the_mean_size": 74.1, "mean_absolute_difference_in_changes_between_members_as_percent_of_their_mean_size": 35.7}, "HSE06, relaxed against r²SCAN": {"on_each_member's_sign": {"agree": 4, "disagree": 0, "too_close_to_tell": 1}, "on_each_pair's_order": {"agree": 5, "disagree": 0, "too_close_to_tell": 5}, "mean_difference": -0.18, "mean_absolute_difference_as_percent_of_the_mean_size": 24.3, "mean_absolute_difference_in_changes_between_members_as_percent_of_their_mean_size": 18.8}}}, {"quantity": "the mean over cells of the long-range barrier at charge +1, in eV", "methods_and_checks": ["Plane-wave PAW DFT, in periodic amorphous cells of about 72 metal atoms that a learned potential quenched and r²SCAN relaxed. r²SCAN found the structures, and the hybrids are single points there. DD-PBE0 has 1/ε∞ of exact exchange, and HISS is a double range-separated hybrid. \"HSE06, relaxed\" is no single point, but has each structure converged again in HSE06. The hybrids ran only at each cell's weightiest sites and saddles, of which there are mostly 10 to 25. The film wasn't annealed about the proton. At −1, H may be H⁻ on metal, or a hydroxyl beside two electrons that metals trap, which in In–Ga–Zn oxides is usually the lower. The methods share their cells, so they can agree on a difference that is only the cells' scatter, and the margin is only about one standard error of a difference. D is the diffusivity of one defect of charge +1 on a cell's network of hops, and the barrier is that of the lowest way across it. D at the edge is for the Fermi level at the conduction edge, if the proton freely becomes the cell's lowest hydride or, where that was searched, its lowest hydroxyl beside two trapped electrons, which are assumed not to move. It counts H's own three modes in each. A hydride can in fact hop, which may raise it by several decades where the (+1/−1) level is in the gap, while a lower form at −1 would lower it. For H⁺ in crystalline In₂O₃, HSE06's diffusivity at 450 °C was 6 times the measured one, within our bar of 30 times, but its activation energy was 44% (0.21 eV) too high, which misses our bar of 25%. In amorphous InGaZnO₄, HSE06's diffusivity (a geometric mean of eight cells) was off from four measured ones by a factor of 12 (from the logarithms' root mean square), within the bar of 30, being about 12 times too low at 100 °C and 19 times too high at 400. Its activation energy was 54% (0.44 eV) over the slope through those four, which misses the bar of 25%, and the other methods' were 46 to 68% over. The search was widened after the first comparison, in which HSE06 had a factor of 14 and 61%. The four are from one study, by way of a later paper's figure, of films rich in H whose ratio we took to be 1:1:1, and don't lie on one line: deuterium's slope up to 200 °C is 0.89 eV, and H's from 300 °C is 1.29. In crystalline ZnO, where we set no bar as measured slopes disagree, HSE06's diffusivity at 300 °C was about 85 times two measured ones, which traps may lower. Models of films' anneals and transistors' drift that were built on like calculations have missed their tests against measurements."], "members": [{"member": "In:Ga:Zn = 1:0:1, cooled at 10 K/ps", "note": "7 cells have it, and the standard error is about 0.05.", "r²SCAN": 1.22, "HSE06": 1.25, "DD-PBE0": 1.25, "HISS": 1.35, "HSE06, relaxed": 1.25}, {"member": "In:Ga:Zn = 5:1:6, cooled at 10 K/ps", "note": "7 cells have it, and the standard error is about 0.04.", "r²SCAN": 1.1, "HSE06": 1.11, "DD-PBE0": 1.11, "HISS": 1.23, "HSE06, relaxed": 1.12}, {"member": "In:Ga:Zn = 2:1:3, cooled at 10 K/ps", "note": "7 cells have it, and the standard error is about 0.05.", "r²SCAN": 1.31, "HSE06": 1.35, "DD-PBE0": 1.36, "HISS": 1.44, "HSE06, relaxed": 1.35}, {"member": "In:Ga:Zn = 1:1:2, cooled at 30 K/ps", "note": "8 cells have it, and the standard error is about 0.05. In one of those cells a low site came from another search, which did anneal the film.", "r²SCAN": 1.21, "HSE06": 1.27, "DD-PBE0": 1.29, "HISS": 1.39, "HSE06, relaxed": 1.27}, {"member": "In:Ga:Zn = 0:1:1, cooled at 10 K/ps", "note": "8 cells have it, and the standard error is about 0.04.", "r²SCAN": 1.19, "HSE06": 1.25, "DD-PBE0": 1.29, "HISS": 1.4, "HSE06, relaxed": 1.25}], "agreement": {"margin": 0.08, "all methods": {"on_each_member's_sign": {"agree": 5, "disagree": 0}, "on_each_pair's_order": {"agree": 5, "disagree": 0, "too_close_to_tell": 5}}, "HSE06 against r²SCAN": {"on_each_member's_sign": {"agree": 5, "disagree": 0}, "on_each_pair's_order": {"agree": 6, "disagree": 0, "too_close_to_tell": 4}, "mean_difference": 0.04, "mean_absolute_difference_as_percent_of_the_mean_size": 3.3, "mean_absolute_difference_in_changes_between_members_as_percent_of_their_mean_size": 28.9}, "DD-PBE0 against r²SCAN": {"on_each_member's_sign": {"agree": 5, "disagree": 0}, "on_each_pair's_order": {"agree": 5, "disagree": 0, "too_close_to_tell": 5}, "mean_difference": 0.054, "mean_absolute_difference_as_percent_of_the_mean_size": 4.5, "mean_absolute_difference_in_changes_between_members_as_percent_of_their_mean_size": 51.1}, "HISS against r²SCAN": {"on_each_member's_sign": {"agree": 5, "disagree": 0}, "on_each_pair's_order": {"agree": 5, "disagree": 0, "too_close_to_tell": 5}, "mean_difference": 0.156, "mean_absolute_difference_as_percent_of_the_mean_size": 12.9, "mean_absolute_difference_in_changes_between_members_as_percent_of_their_mean_size": 46.7}, "HSE06, relaxed against r²SCAN": {"on_each_member's_sign": {"agree": 5, "disagree": 0}, "on_each_pair's_order": {"agree": 6, "disagree": 0, "too_close_to_tell": 4}, "mean_difference": 0.042, "mean_absolute_difference_as_percent_of_the_mean_size": 3.5, "mean_absolute_difference_in_changes_between_members_as_percent_of_their_mean_size": 24.4}}}, {"quantity": "the mean over cells of the formation energy at charge +1 at the top of the lowest way of hops across a cell, with the Fermi level at the conduction edge, in eV", "methods_and_checks": ["Plane-wave PAW DFT, in periodic amorphous cells of about 72 metal atoms that a learned potential quenched and r²SCAN relaxed. r²SCAN found the structures, and the hybrids are single points there. DD-PBE0 has 1/ε∞ of exact exchange, and HISS is a double range-separated hybrid. \"HSE06, relaxed\" is no single point, but has each structure converged again in HSE06. The hybrids ran only at each cell's weightiest sites and saddles, of which there are mostly 10 to 25. The film wasn't annealed about the proton. At −1, H may be H⁻ on metal, or a hydroxyl beside two electrons that metals trap, which in In–Ga–Zn oxides is usually the lower. The methods share their cells, so they can agree on a difference that is only the cells' scatter, and the margin is only about one standard error of a difference. A formation energy has the Fermi level at the same method's conduction edge, with the atoms at rest, counts O from ½O₂ and H from ½H₂, and has Kumagai and Oba's correction for a charge's images, as the mean over the cell's converged structures at that charge. The level is the Fermi level at which the lowest forms that were found at the two charges tie, wherever they lie in the cell. It's counted from that edge, so one in the gap is negative. For H⁺ in crystalline In₂O₃, HSE06's diffusivity at 450 °C was 6 times the measured one, within our bar of 30 times, but its activation energy was 44% (0.21 eV) too high, which misses our bar of 25%. In amorphous InGaZnO₄, HSE06's diffusivity (a geometric mean of eight cells) was off from four measured ones by a factor of 12 (from the logarithms' root mean square), within the bar of 30, being about 12 times too low at 100 °C and 19 times too high at 400. Its activation energy was 54% (0.44 eV) over the slope through those four, which misses the bar of 25%, and the other methods' were 46 to 68% over. The search was widened after the first comparison, in which HSE06 had a factor of 14 and 61%. The four are from one study, by way of a later paper's figure, of films rich in H whose ratio we took to be 1:1:1, and don't lie on one line: deuterium's slope up to 200 °C is 0.89 eV, and H's from 300 °C is 1.29. In crystalline ZnO, where we set no bar as measured slopes disagree, HSE06's diffusivity at 300 °C was about 85 times two measured ones, which traps may lower. Models of films' anneals and transistors' drift that were built on like calculations have missed their tests against measurements."], "members": [{"member": "In:Ga:Zn = 1:0:1, cooled at 10 K/ps", "note": "7 cells have it, and the standard error is about 0.03.", "r²SCAN": -0.29, "HSE06": -0.14, "DD-PBE0": 0.15, "HISS": 0.24, "HSE06, relaxed": -0.11}, {"member": "In:Ga:Zn = 5:1:6, cooled at 10 K/ps", "note": "7 cells have it, and the standard error is about 0.04.", "r²SCAN": -0.25, "HSE06": -0.08, "DD-PBE0": 0.24, "HISS": 0.32, "HSE06, relaxed": -0.04}, {"member": "In:Ga:Zn = 2:1:3, cooled at 10 K/ps", "note": "7 cells have it, and the standard error is about 0.04.", "r²SCAN": -0.1, "HSE06": 0.07, "DD-PBE0": 0.41, "HISS": 0.44, "HSE06, relaxed": 0.11}, {"member": "In:Ga:Zn = 1:1:2, cooled at 30 K/ps", "note": "8 cells have it, and the standard error is about 0.03. In one of those cells a low site came from another search, which did anneal the film.", "r²SCAN": 0.01, "HSE06": 0.24, "DD-PBE0": 0.67, "HISS": 0.65, "HSE06, relaxed": 0.27}, {"member": "In:Ga:Zn = 0:1:1, cooled at 10 K/ps", "note": "8 cells have it, and the standard error is about 0.03.", "r²SCAN": 0.54, "HSE06": 0.83, "DD-PBE0": 1.37, "HISS": 1.25, "HSE06, relaxed": 0.85}], "agreement": {"margin": 0.06, "all methods": {"on_each_member's_sign": {"agree": 1, "disagree": 3, "too_close_to_tell": 1}, "on_each_pair's_order": {"agree": 9, "disagree": 0, "too_close_to_tell": 1}}, "HSE06 against r²SCAN": {"on_each_member's_sign": {"agree": 3, "disagree": 1, "too_close_to_tell": 1}, "on_each_pair's_order": {"agree": 9, "disagree": 0, "too_close_to_tell": 1}, "mean_difference": 0.202, "mean_absolute_difference_as_percent_of_the_mean_size": 84.9, "mean_absolute_difference_in_changes_between_members_as_percent_of_their_mean_size": 17.7}, "DD-PBE0 against r²SCAN": {"on_each_member's_sign": {"agree": 1, "disagree": 3, "too_close_to_tell": 1}, "on_each_pair's_order": {"agree": 9, "disagree": 0, "too_close_to_tell": 1}, "mean_difference": 0.586, "mean_absolute_difference_as_percent_of_the_mean_size": 246.2, "mean_absolute_difference_in_changes_between_members_as_percent_of_their_mean_size": 49.5}, "HISS against r²SCAN": {"on_each_member's_sign": {"agree": 1, "disagree": 3, "too_close_to_tell": 1}, "on_each_pair's_order": {"agree": 9, "disagree": 0, "too_close_to_tell": 1}, "mean_difference": 0.598, "mean_absolute_difference_as_percent_of_the_mean_size": 251.3, "mean_absolute_difference_in_changes_between_members_as_percent_of_their_mean_size": 24.0}, "HSE06, relaxed against r²SCAN": {"on_each_member's_sign": {"agree": 2, "disagree": 1, "too_close_to_tell": 2}, "on_each_pair's_order": {"agree": 9, "disagree": 0, "too_close_to_tell": 1}, "mean_difference": 0.234, "mean_absolute_difference_as_percent_of_the_mean_size": 98.3, "mean_absolute_difference_in_changes_between_members_as_percent_of_their_mean_size": 16.1}}}, {"quantity": "the mean over cells of log10 of D, in cm²/s, at 300 °C", "methods_and_checks": ["Plane-wave PAW DFT, in periodic amorphous cells of about 72 metal atoms that a learned potential quenched and r²SCAN relaxed. r²SCAN found the structures, and the hybrids are single points there. DD-PBE0 has 1/ε∞ of exact exchange, and HISS is a double range-separated hybrid. \"HSE06, relaxed\" is no single point, but has each structure converged again in HSE06. The hybrids ran only at each cell's weightiest sites and saddles, of which there are mostly 10 to 25. The film wasn't annealed about the proton. At −1, H may be H⁻ on metal, or a hydroxyl beside two electrons that metals trap, which in In–Ga–Zn oxides is usually the lower. The methods share their cells, so they can agree on a difference that is only the cells' scatter, and the margin is only about one standard error of a difference. D is the diffusivity of one defect of charge +1 on a cell's network of hops, and the barrier is that of the lowest way across it. D at the edge is for the Fermi level at the conduction edge, if the proton freely becomes the cell's lowest hydride or, where that was searched, its lowest hydroxyl beside two trapped electrons, which are assumed not to move. It counts H's own three modes in each. A hydride can in fact hop, which may raise it by several decades where the (+1/−1) level is in the gap, while a lower form at −1 would lower it. For H⁺ in crystalline In₂O₃, HSE06's diffusivity at 450 °C was 6 times the measured one, within our bar of 30 times, but its activation energy was 44% (0.21 eV) too high, which misses our bar of 25%. In amorphous InGaZnO₄, HSE06's diffusivity (a geometric mean of eight cells) was off from four measured ones by a factor of 12 (from the logarithms' root mean square), within the bar of 30, being about 12 times too low at 100 °C and 19 times too high at 400. Its activation energy was 54% (0.44 eV) over the slope through those four, which misses the bar of 25%, and the other methods' were 46 to 68% over. The search was widened after the first comparison, in which HSE06 had a factor of 14 and 61%. The four are from one study, by way of a later paper's figure, of films rich in H whose ratio we took to be 1:1:1, and don't lie on one line: deuterium's slope up to 200 °C is 0.89 eV, and H's from 300 °C is 1.29. In crystalline ZnO, where we set no bar as measured slopes disagree, HSE06's diffusivity at 300 °C was about 85 times two measured ones, which traps may lower. Models of films' anneals and transistors' drift that were built on like calculations have missed their tests against measurements."], "members": [{"member": "In:Ga:Zn = 1:0:1, cooled at 10 K/ps", "note": "7 cells have it, and the standard error is about 0.5.", "r²SCAN": -11.9, "HSE06": -11.9, "DD-PBE0": -11.9, "HISS": -12.3, "HSE06, relaxed": -11.9}, {"member": "In:Ga:Zn = 5:1:6, cooled at 10 K/ps", "note": "7 cells have it, and the standard error is about 0.3.", "r²SCAN": -10.6, "HSE06": -10.6, "DD-PBE0": -10.6, "HISS": -11.1, "HSE06, relaxed": -10.6}, {"member": "In:Ga:Zn = 2:1:3, cooled at 10 K/ps", "note": "7 cells have it, and the standard error is about 0.5.", "r²SCAN": -12.2, "HSE06": -12.5, "DD-PBE0": -12.5, "HISS": -13.1, "HSE06, relaxed": -12.5}, {"member": "In:Ga:Zn = 1:1:2, cooled at 30 K/ps", "note": "8 cells have it, and the standard error is about 0.4. In one of those cells a low site came from another search, which did anneal the film.", "r²SCAN": -11.7, "HSE06": -12.0, "DD-PBE0": -12.1, "HISS": -12.5, "HSE06, relaxed": -12.0}, {"member": "In:Ga:Zn = 0:1:1, cooled at 10 K/ps", "note": "8 cells have it, and the standard error is about 0.3.", "r²SCAN": -11.1, "HSE06": -11.5, "DD-PBE0": -11.8, "HISS": -12.5, "HSE06, relaxed": -11.5}], "agreement": {"margin": 0.69, "all methods": {"on_each_member's_sign": {"agree": 5, "disagree": 0}, "on_each_pair's_order": {"agree": 3, "disagree": 0, "too_close_to_tell": 7}}, "HSE06 against r²SCAN": {"on_each_member's_sign": {"agree": 5, "disagree": 0}, "on_each_pair's_order": {"agree": 4, "disagree": 0, "too_close_to_tell": 6}, "mean_difference": -0.2, "mean_absolute_difference_as_percent_of_the_mean_size": 1.7, "mean_absolute_difference_in_changes_between_members_as_percent_of_their_mean_size": 27.5}, "DD-PBE0 against r²SCAN": {"on_each_member's_sign": {"agree": 5, "disagree": 0}, "on_each_pair's_order": {"agree": 4, "disagree": 0, "too_close_to_tell": 6}, "mean_difference": -0.28, "mean_absolute_difference_as_percent_of_the_mean_size": 2.4, "mean_absolute_difference_in_changes_between_members_as_percent_of_their_mean_size": 45.0}, "HISS against r²SCAN": {"on_each_member's_sign": {"agree": 5, "disagree": 0}, "on_each_pair's_order": {"agree": 3, "disagree": 0, "too_close_to_tell": 7}, "mean_difference": -0.8, "mean_absolute_difference_as_percent_of_the_mean_size": 7.0, "mean_absolute_difference_in_changes_between_members_as_percent_of_their_mean_size": 60.0}, "HSE06, relaxed against r²SCAN": {"on_each_member's_sign": {"agree": 5, "disagree": 0}, "on_each_pair's_order": {"agree": 4, "disagree": 0, "too_close_to_tell": 6}, "mean_difference": -0.2, "mean_absolute_difference_as_percent_of_the_mean_size": 1.7, "mean_absolute_difference_in_changes_between_members_as_percent_of_their_mean_size": 27.5}}}, {"quantity": "the mean over cells of log10 of D at the edge, in cm²/s, at 300 °C", "methods_and_checks": ["Plane-wave PAW DFT, in periodic amorphous cells of about 72 metal atoms that a learned potential quenched and r²SCAN relaxed. r²SCAN found the structures, and the hybrids are single points there. DD-PBE0 has 1/ε∞ of exact exchange, and HISS is a double range-separated hybrid. \"HSE06, relaxed\" is no single point, but has each structure converged again in HSE06. The hybrids ran only at each cell's weightiest sites and saddles, of which there are mostly 10 to 25. The film wasn't annealed about the proton. At −1, H may be H⁻ on metal, or a hydroxyl beside two electrons that metals trap, which in In–Ga–Zn oxides is usually the lower. The methods share their cells, so they can agree on a difference that is only the cells' scatter, and the margin is only about one standard error of a difference. D is the diffusivity of one defect of charge +1 on a cell's network of hops, and the barrier is that of the lowest way across it. D at the edge is for the Fermi level at the conduction edge, if the proton freely becomes the cell's lowest hydride or, where that was searched, its lowest hydroxyl beside two trapped electrons, which are assumed not to move. It counts H's own three modes in each. A hydride can in fact hop, which may raise it by several decades where the (+1/−1) level is in the gap, while a lower form at −1 would lower it. For H⁺ in crystalline In₂O₃, HSE06's diffusivity at 450 °C was 6 times the measured one, within our bar of 30 times, but its activation energy was 44% (0.21 eV) too high, which misses our bar of 25%. In amorphous InGaZnO₄, HSE06's diffusivity (a geometric mean of eight cells) was off from four measured ones by a factor of 12 (from the logarithms' root mean square), within the bar of 30, being about 12 times too low at 100 °C and 19 times too high at 400. Its activation energy was 54% (0.44 eV) over the slope through those four, which misses the bar of 25%, and the other methods' were 46 to 68% over. The search was widened after the first comparison, in which HSE06 had a factor of 14 and 61%. The four are from one study, by way of a later paper's figure, of films rich in H whose ratio we took to be 1:1:1, and don't lie on one line: deuterium's slope up to 200 °C is 0.89 eV, and H's from 300 °C is 1.29. In crystalline ZnO, where we set no bar as measured slopes disagree, HSE06's diffusivity at 300 °C was about 85 times two measured ones, which traps may lower. Models of films' anneals and transistors' drift that were built on like calculations have missed their tests against measurements."], "members": [{"member": "In:Ga:Zn = 1:0:1, cooled at 10 K/ps", "note": "7 cells have it, and the standard error is about 0.5.", "r²SCAN": -11.9, "HSE06": -11.9, "DD-PBE0": -11.9, "HISS": -12.3, "HSE06, relaxed": -11.9}, {"member": "In:Ga:Zn = 5:1:6, cooled at 10 K/ps", "note": "7 cells have it, and the standard error is about 0.3.", "r²SCAN": -10.6, "HSE06": -10.6, "DD-PBE0": -10.6, "HISS": -11.1, "HSE06, relaxed": -10.6}, {"member": "In:Ga:Zn = 2:1:3, cooled at 10 K/ps", "note": "7 cells have it, and the standard error is about 0.5.", "r²SCAN": -12.2, "HSE06": -12.5, "DD-PBE0": -12.9, "HISS": -13.2, "HSE06, relaxed": -12.5}, {"member": "In:Ga:Zn = 1:1:2, cooled at 30 K/ps", "note": "8 cells have it, and the standard error is about 0.5. In one of those cells a low site came from another search, which did anneal the film.", "r²SCAN": -11.7, "HSE06": -12.0, "DD-PBE0": -12.6, "HISS": -12.8, "HSE06, relaxed": -12.0}, {"member": "In:Ga:Zn = 0:1:1, cooled at 10 K/ps", "note": "8 cells have it, and the standard error is about 0.6.", "r²SCAN": -11.1, "HSE06": -11.6, "DD-PBE0": -18.2, "HISS": -16.2, "HSE06, relaxed": -11.6}], "agreement": {"margin": 0.78, "all methods": {"on_each_member's_sign": {"agree": 5, "disagree": 0}, "on_each_pair's_order": {"agree": 3, "disagree": 2, "too_close_to_tell": 5}}, "HSE06 against r²SCAN": {"on_each_member's_sign": {"agree": 5, "disagree": 0}, "on_each_pair's_order": {"agree": 4, "disagree": 0, "too_close_to_tell": 6}, "mean_difference": -0.22, "mean_absolute_difference_as_percent_of_the_mean_size": 1.9, "mean_absolute_difference_in_changes_between_members_as_percent_of_their_mean_size": 32.5}, "DD-PBE0 against r²SCAN": {"on_each_member's_sign": {"agree": 5, "disagree": 0}, "on_each_pair's_order": {"agree": 3, "disagree": 2, "too_close_to_tell": 5}, "mean_difference": -1.74, "mean_absolute_difference_as_percent_of_the_mean_size": 15.1, "mean_absolute_difference_in_changes_between_members_as_percent_of_their_mean_size": 377.5}, "HISS against r²SCAN": {"on_each_member's_sign": {"agree": 5, "disagree": 0}, "on_each_pair's_order": {"agree": 3, "disagree": 2, "too_close_to_tell": 5}, "mean_difference": -1.62, "mean_absolute_difference_as_percent_of_the_mean_size": 14.1, "mean_absolute_difference_in_changes_between_members_as_percent_of_their_mean_size": 250.0}, "HSE06, relaxed against r²SCAN": {"on_each_member's_sign": {"agree": 5, "disagree": 0}, "on_each_pair's_order": {"agree": 4, "disagree": 0, "too_close_to_tell": 6}, "mean_difference": -0.22, "mean_absolute_difference_as_percent_of_the_mean_size": 1.9, "mean_absolute_difference_in_changes_between_members_as_percent_of_their_mean_size": 32.5}}}]}